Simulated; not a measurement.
{"formula": "Sr2ZrTiO6", "space_group": "I4/m", "property": "phonon spectrum", "method": {"name": "harmonic phonons by finite displacements in r²SCAN", "program": "Our DFT code for the forces and phonopy 4.13 for the interpolation, with our own scripts for the force constants and sums", "known_error": "In our tests of r²SCAN, 11 of 136 crystals with a measured structure had an imaginary mode, and in 7 crystals whose lowest mode was at 20i to 73i cm⁻¹, VASP's lay within 9 cm⁻¹ of it."}, "notes": ["The force constants are from frozen waves at 4 distinct wavevectors, on a superlattice that is at least 11 Å across.", "The LO–TO splitting is from Born charges and ε∞ found by perturbation theory in our DFT code with r²SCAN.", "The zone's boundary is listed only where a wave doubles the cell.", "A negative frequency is an imaginary one.", "Wavevectors q are in the reciprocal axes of the conventional cell.", "The remaining notes are on the crystal's structure and ground state.", "In a wide-gap oxide of Ti, V, Nb, Ta, Mo or W, the gap in r²SCAN is typically 0 to 15% below the measured edge of absorption, by our tests."], "caution": "Some of these results are doubtful; see the notes after them.", "structure": {"cell": {"a": 5.642, "c": 8.105}, "sites": [["Sr", "4d", 0, 0.5, 0.25], ["Zr", "2a", 0, 0, 0], ["Ti", "2b", 0, 0, 0.5], ["O", "4e", 0, 0, 0.2571], ["O", "8h", 0.2148, 0.3005, 0]], "relaxed_in": "r²SCAN", "starting_structure": "a calculated one from the Materials Project"}, "values": {"has_imaginary_modes": true, "most_imaginary_frequency_cm-1": -31, "most_imaginary_at": "Γ", "highest_frequency_cm-1": 820, "optical_frequencies_at_gamma_cm-1": [-31, -31, 119, 119, 135, 135, 143, 161, 184, 184, 189, 203, 239, 239, 262, 368, 372, 372, 416, 416, 423, 515, 515, 522, 527, 528, 819], "frequencies_at_zone_boundary_cm-1": {"q = (1/2, 1/2, 0)": [12, 90, 104, 105, 107, 131, 136, 140, 143, 158, 195, 220, 223, 253, 268, 281, 292, 294, 330, 336, 421, 428, 448, 457, 496, 506, 508, 536, 737, 792], "q = (1/2, 0, 1/2)": [78, 92, 98, 102, 102, 108, 154, 165, 172, 176, 203, 224, 245, 263, 273, 276, 301, 311, 353, 362, 365, 372, 445, 474, 505, 512, 529, 538, 783, 788], "q = (0, 0, 1)": [81, 81, 98, 98, 103, 138, 138, 145, 148, 191, 191, 203, 252, 252, 259, 274, 274, 276, 335, 335, 414, 414, 452, 468, 499, 499, 509, 537, 747, 785]}, "dispersion_cm-1": {"(ζ, 0, 0)": {"ζ = 0": [-31, -31, 0, 0, 0, 119, 135, 135, 143, 151, 161, 184, 189, 203, 237, 239, 262, 347, 368, 372, 416, 416, 423, 446, 515, 522, 527, 528, 741, 819], "ζ = 1/12*": [-33, -13, 21, 35, 38, 121, 134, 135, 142, 150, 162, 189, 191, 204, 237, 242, 262, 345, 367, 369, 415, 419, 422, 447, 512, 524, 529, 529, 742, 820], "ζ = 1/2*": [78, 80, 97, 106, 109, 117, 158, 166, 170, 180, 186, 222, 229, 257, 280, 281, 287, 316, 335, 348, 385, 390, 463, 467, 505, 521, 522, 533, 766, 804], "ζ = 1": [81, 81, 98, 98, 103, 138, 138, 145, 148, 191, 191, 203, 252, 252, 259, 274, 274, 276, 335, 335, 414, 414, 452, 468, 499, 499, 509, 537, 747, 785]}, "(ζ, ζ, 0)": {"ζ = 0": [-31, -31, 0, 0, 0, 119, 135, 135, 143, 151, 161, 184, 189, 203, 237, 239, 262, 347, 368, 372, 416, 416, 423, 446, 515, 522, 527, 528, 741, 819], "ζ = 1/6*": [-44, 61, 72, 90, 93, 128, 129, 136, 139, 163, 166, 191, 204, 214, 248, 256, 270, 320, 360, 361, 421, 425, 426, 451, 507, 523, 528, 534, 750, 818], "ζ = 1/4*": [-41, 78, 90, 113, 117, 124, 131, 141, 156, 164, 177, 194, 214, 230, 255, 269, 282, 288, 349, 354, 423, 428, 433, 460, 499, 516, 525, 538, 753, 813], "ζ = 1/2": [12, 90, 104, 105, 107, 131, 136, 140, 143, 158, 195, 220, 223, 253, 268, 281, 292, 294, 330, 336, 421, 428, 448, 457, 496, 506, 508, 536, 737, 792]}, "(0, 0, ζ)": {"ζ = 0": [-31, -31, 0, 0, 0, 119, 119, 135, 135, 143, 170, 184, 184, 203, 239, 239, 262, 356, 372, 372, 416, 416, 423, 452, 515, 515, 522, 527, 750, 819], "ζ = 1/2*": [65, 65, 101, 101, 124, 124, 137, 137, 145, 145, 192, 199, 199, 209, 262, 262, 268, 269, 355, 355, 417, 417, 438, 463, 507, 507, 509, 532, 757, 801], "ζ = 1": [81, 81, 98, 98, 103, 138, 138, 145, 148, 191, 191, 203, 252, 252, 259, 274, 274, 276, 335, 335, 414, 414, 452, 468, 499, 499, 509, 537, 747, 785]}}, "density_of_states": {"bin_width_cm-1": 50, "percent_of_modes": [1, 10, 13, 11, 12, 9, 8, 6, 4, 8, 11, 0, 0, 0, 0, 5, 1], "percent_imaginary": 0.2}, "mean_frequency_cm-1": null, "zero_point_energy_meV_per_atom": null, "vibrational_entropy_J_per_K_mol_atoms": null, "isochoric_heat_capacity_J_per_K_mol_atoms": null}, "ground_state": {"method": "r²SCAN", "program": "our DFT code", "energy_above_hull_meV_per_atom": 14, "magnetic_order": "none"}, "notes_on_the_results": {"notes": ["There are imaginary modes at 1 of the 4 wavevectors that were calculated. The lowest calculated mode is 31i cm⁻¹ at Γ. It has 92% of its kinetic energy on O. O moves furthest. So the crystal would distort at 0 K, unless zero-point motion prevents it. Heat can make such a structure stable, which harmonic phonons can't show. The interpolation between the waves goes down to 44i cm⁻¹, which may be its own error.", "The optical frequencies at Γ are without the shift of the longitudinal modes, which takes none above the highest.", "The sums over the modes don't count as values, since they need every mode to be real. With every imaginary mode, which is 0.2% of all, taken as a real one of the same size, the sums over the zone give a mean frequency of 308 cm⁻¹, a zero-point energy of 57.3 meV per atom, and at 298 K an entropy of 22.9 and a heat capacity of 20.2 J/(K·mol of atoms). The lowest gap in the spectrum runs from 480 to 492 cm⁻¹.", "The dispersion's lines are in the reciprocal axes of the conventional cell, and run from Γ up to the wave that doubles the primitive cell. A point with * is interpolated, which is least sure for the lowest branches, and can make a real mode imaginary. At ζ = 0 the longitudinal modes have their shift for that direction. A mode with * that lies below the lowest calculated one may be the interpolation's own error. Here the interpolation may well make the lowest modes too soft."]}, "run_times": {"this_property": ["Our DFT code, r²SCAN single point, 13 runs (10 atoms, 128 k-points): 10 to 22 s each on 4 vCPUs (AMD EPYC), summing to 3.8 min.", "Our DFT code, r²SCAN single point, 34 runs (20 atoms, 64 k-points): 6 to 14 s each on 16 vCPUs (AMD EPYC), summing to 5.9 min.", "Our DFT code, r²SCAN DFPT permittivity and Born charges with their ground state (10 atoms, 4×4×4 k-mesh, further k-points of its own for the field's response): 21 s on 4 vCPUs (AMD EPYC).", "phonopy, phonon spectrum and thermal properties from given force constants (10 atoms): 5 s on 4 vCPUs (AMD EPYC).", "phonopy, phonon density of states from given force constants (10 atoms): 3 s on 4 vCPUs (AMD EPYC).", "phonopy, phonon dispersion from given force constants (10 atoms): 2 s on 4 vCPUs (AMD EPYC).", "Together these used 1.9 vCPU-hours."]}}